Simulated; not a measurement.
{"material": "Aem2 Ta₃S₂(010) on I4/mmm NbGa₃(001)", "family": "joints between two conductors", "design": {"substrate": "NbGa3", "film": "Ta3S2", "fit": 1}, "method": "One abrupt interface between two stoichiometric slabs in vacuum, at 0 K, with the film strained to the substrate. Indices are on the axes of each space group's standard setting. Each crystal was relaxed beforehand in r²SCAN+rVV10 in VASP. The learned potential PET-MAD ranked its faces and endings, and with D3 chose the arrangement, and but for magnetic metals and some other magnets set the film's thinning and inner displacements and each slab's far face, which DFT holds as they are. r²SCAN+rVV10 in our DFT code (PAW, 480 eV, dipole correction) relaxed up to 6 Å on each side of the interface, and the same atoms of each slab alone, for up to three pairs of endings. The values are those of the pair with the highest work of separation less the cost of its two cuts, which is the potential's less what the bare slabs gain in DFT.", "check_against_measurements": {"summary": "The works were compared with published values for 30 pairs. The 6 pairs of solid elements, whose values rest on estimated surface energies, were 0.27 J/m² off (root mean square), but the 24 of a metal on a carbide, nitride or boride, mostly measured as liquid drops and then raised by 28% (the median by which the solid metals' calculated surface energies exceed their liquids' measured surface tensions), were 1.3 J/m² too high on average, and their differences hardly beat predicting none (1.15 against 1.26 J/m²). The work functions of 41 faces, nearly all of elements, were 0.31 eV off, and 0.11 eV too low on average. Works between other compounds, and the distance, are unchecked. About a fifth of the library was added after this comparison: most of its magnets, ordered alloys and semimetals, every crystal of over 24 atoms, and those with Pr, Nd or a noble gas.", "properties": {"work of separation": {"bar": "missed, with an error in a change of 1.18 J/m², against a bar of 0.45 and 1.44 for predicting no change", "least_change_taken_as_resolved": "1.45 J/m²"}, "contact potential": {"bar": "missed, with an error in a change of 0.41 eV, against a bar of 0.30 and 0.82 for predicting no change", "least_change_taken_as_resolved": "0.45 eV"}}}, "warnings": ["Nothing tests how far the two crystals would react in time, or whether this interface could be grown. Other faces, endings or oxygen contents can give very different values."], "substrate": {"formula": "NbGa3", "space_group": "I4/mmm", "lattice_lengths_A": [3.779, 3.779, 8.69], "face": "(001)", "cells_in_the_ending": 1, "outer_planes_before_relaxing": "NbGa, Ga₂ at 2.2 Å", "on_the_relaxed_bare_face": "each element's outermost atom lies at a depth of 0.0 Å for Ga and 0.5 Å for Nb", "bare_work_function_eV": 4.4}, "film": {"formula": "Ta3S2", "space_group": "Aem2", "lattice_lengths_A": [7.476, 17.226, 5.619], "face": "(010)", "cells_in_the_ending": 1, "outer_planes_before_relaxing": "S₂, Ta₂S₂ at 1.2 Å, Ta₂ at 2.2 Å", "on_the_relaxed_bare_face": "each element's outermost atom lies at a depth of 0.0 Å for S and 1.3 Å for Ta", "note": "The lattice lengths are the unstrained crystal's, and the bare levels the strained film's.", "bare_work_function_eV": 4.94}, "fit": "2 cells of Ta₃S₂(010) on 6 of NbGa₃(001), with [100] along [100], in 85.7 Å² and 152 atoms; the film is strained by +1.1% and +0.9% in the plane and −0.3% along its normal", "values": {"work_of_separation_J_per_m2": 0.83, "shortest_distance_across_A": 2.45, "contact_potential_eV": 0.54}, "standard_errors": {}, "definitions": {"work_of_separation_J_per_m2": "The energy to part the interface into two relaxed slabs, with the film still strained.", "shortest_distance_across_A": "The shortest distance between an atom of the substrate and one of the film.", "contact_potential_eV": "The film's work function less the substrate's, on the bare faces that join."}, "search": ["the learned potential PET-MAD, with D3's dispersion, relaxed 32 placings of 2 pairs of endings, and has a work of separation of 1.39 J/m² for this one", "NbGa₃ ends, before relaxing and in one cell of its face, in NbGa, Ga₂ at 2.2 Å", "Ta₃S₂ ends, before relaxing and in one cell of its face, in S₂, Ta₂S₂ at 1.2 Å, Ta₂ at 2.2 Å"], "other_endings": ["in the same DFT with NbGa₃ ending in Ga₂, NbGa at 2.2 Å, which ranks 0.29 J/m² behind: contact potential +0.33 eV and work of separation 0.55 J/m², with a bare work function of 4.60 eV for NbGa₃ and S–Ga nearest across (its joined cell's furthest atom, of Ga, moved 0.34 Å)"], "bonding": "shortest distance across 2.45 Å (S–Nb, the film's atom first); contacts within 1.17 times their covalent radii and 0.7 Å of both atoms' shortest: S–Nb 5.8 per nm² at 2.45–2.94 Å, S–Ga 2.3 per nm² at 2.59–2.64 Å, Ta–Nb 2.3 per nm² at 3.63–3.90 Å", "structure": {"cell_A": [[7.558, 0.0, 0.0], [0.0, 11.337, 0.0], [0.0, 0.0, 43.2]], "symbols": "Ga Ga Nb Ga Ga Ga Nb Ga Ga Ga Nb Ga Ga Ga Nb Ga Ga Ga Nb Ga Ga Ga Nb Ga Ga Ga Nb Ga Ga Ga Nb Ga Ga Ga Nb Ga Ga Ga Nb Ga Ga Ga Nb Ga Ga Ga Nb Ga Ga Ga Nb Ga Ga Ga Nb Ga Ga Ga Nb Ga Ga Ga Nb Ga Ga Ga Nb Ga Ga Ga Nb Ga S S Ta Ta S S Ta Ta Ta Ta Ta Ta Ta Ta S S Ta Ta S S S S Ta Ta S S Ta Ta Ta Ta Ta Ta Ta Ta S S Ta Ta S S S S Ta Ta S S Ta Ta Ta Ta Ta Ta Ta Ta S S Ta Ta S S S S Ta Ta S S Ta Ta Ta Ta Ta Ta Ta Ta S S Ta Ta S S", "substrate_atoms": 72, "positions_from_the_learned_potential_A": [[1.89, 3.78, 7.17], [3.78, 1.9, 7.19], [3.78, 3.78, 9.51], [1.9, 1.89, 9.35], [3.78, 1.89, 11.61], [1.89, 3.78, 11.61], [1.89, 1.88, 13.77], [3.79, 3.78, 13.84], [1.88, 3.78, 15.95], [3.76, 1.88, 15.95], [0.0, 0.08, 18.06], [1.95, 1.88, 18.55], [1.89, 7.56, 7.17], [3.78, 5.68, 7.19], [3.78, 7.56, 9.51], [1.9, 5.67, 9.35], [3.78, 5.67, 11.61], [1.89, 7.56, 11.61], [1.9, 5.67, 13.77], [3.79, 7.56, 13.84], [1.91, 7.56, 15.98], [3.78, 5.68, 16.0], [0.06, 3.79, 18.02], [1.97, 5.68, 18.51], [1.89, 0.0, 7.17], [3.78, 9.45, 7.19], [3.78, 11.33, 9.51], [1.9, 9.45, 9.35], [3.78, 9.45, 11.61], [1.89, 0.0, 11.61], [1.9, 9.45, 13.78], [3.79, 0.0, 13.82], [1.9, 0.0, 16.0], [3.77, 9.45, 15.99], [0.02, 7.48, 17.99], [1.74, 9.46, 18.56], [5.66, 3.78, 7.17], [0.0, 1.9, 7.19], [0.0, 3.78, 9.51], [5.67, 1.89, 9.35], [0.0, 1.89, 11.61], [5.67, 3.78, 11.61], [5.68, 1.89, 13.77], [0.0, 3.78, 13.81], [5.68, 3.8, 15.98], [0.03, 1.91, 15.97], [3.78, 11.24, 18.1], [5.62, 1.88, 18.21], [5.66, 7.56, 7.17], [0.0, 5.68, 7.19], [0.0, 7.56, 9.51], [5.67, 5.67, 9.35], [0.0, 5.67, 11.61], [5.67, 7.56, 11.61], [5.67, 5.67, 13.77], [0.01, 7.56, 13.83], [5.66, 7.54, 16.0], [0.0, 5.66, 15.97], [3.77, 3.75, 17.99], [5.6, 5.67, 18.47], [5.66, 0.0, 7.17], [0.0, 9.45, 7.19], [0.0, 11.33, 9.51], [5.67, 9.45, 9.35], [0.0, 9.45, 11.61], [5.67, 0.0, 11.61], [5.67, 9.45, 13.78], [0.01, 11.33, 13.84], [5.67, 11.33, 15.99], [0.04, 9.45, 15.96], [3.76, 7.68, 18.13], [5.83, 9.45, 18.23], [4.46, 0.97, 36.03], [6.79, 3.81, 36.02], [4.87, 4.6, 34.74], [6.37, 1.77, 34.74], [2.54, 3.91, 34.76], [1.14, 1.07, 34.76], [3.5, 1.78, 33.84], [0.19, 4.62, 33.83], [5.59, 0.33, 32.37], [5.65, 3.17, 32.38], [3.02, 4.54, 32.42], [0.65, 1.7, 32.42], [0.19, 4.67, 30.98], [3.49, 1.82, 31.0], [1.16, 1.12, 30.11], [2.49, 3.92, 30.13], [6.37, 1.83, 29.97], [4.83, 4.62, 29.98], [6.91, 3.92, 28.82], [4.31, 1.07, 28.82], [4.31, 3.9, 27.42], [6.92, 1.08, 27.43], [4.83, 1.78, 26.27], [6.37, 4.65, 26.28], [2.49, 1.09, 26.12], [1.17, 3.95, 26.13], [3.5, 4.66, 25.25], [0.2, 1.83, 25.26], [5.58, 3.18, 23.85], [5.65, 0.35, 23.85], [3.0, 1.71, 23.82], [0.67, 4.55, 23.81], [0.23, 1.82, 22.44], [3.42, 4.65, 22.46], [1.15, 3.92, 21.45], [2.52, 1.08, 21.49], [6.4, 4.7, 21.47], [4.86, 1.81, 21.46], [6.92, 1.02, 20.29], [4.34, 3.92, 20.34], [4.46, 6.64, 36.03], [6.79, 9.48, 36.02], [4.87, 10.27, 34.74], [6.37, 7.44, 34.74], [2.54, 9.58, 34.76], [1.14, 6.74, 34.76], [3.5, 7.45, 33.84], [0.19, 10.28, 33.83], [5.59, 6.0, 32.37], [5.65, 8.84, 32.38], [3.02, 10.21, 32.42], [0.65, 7.37, 32.42], [0.19, 10.34, 30.98], [3.49, 7.49, 31.0], [1.16, 6.79, 30.11], [2.49, 9.59, 30.13], [6.37, 7.49, 29.97], [4.83, 10.29, 29.98], [6.91, 9.59, 28.82], [4.31, 6.74, 28.82], [4.31, 9.57, 27.42], [6.92, 6.75, 27.43], [4.83, 7.45, 26.27], [6.37, 10.32, 26.28], [2.49, 6.75, 26.12], [1.17, 9.62, 26.13], [3.5, 10.32, 25.25], [0.2, 7.5, 25.26], [5.58, 8.84, 23.84], [5.66, 6.02, 23.84], [3.01, 7.36, 23.8], [0.66, 10.23, 23.83], [0.27, 7.48, 22.49], [3.46, 10.32, 22.43], [1.16, 9.59, 21.52], [2.55, 6.75, 21.45], [6.36, 10.3, 21.46], [4.89, 7.51, 21.41], [7.02, 6.8, 20.31], [4.24, 9.59, 20.16]], "relaxed_positions_A": [[1.89, 3.78, 7.17], [3.78, 1.9, 7.19], [3.78, 3.78, 9.51], [1.9, 1.89, 9.35], [3.78, 1.89, 11.61], [1.89, 3.78, 11.61], [1.9, 1.89, 13.81], [3.79, 3.78, 13.85], [1.91, 3.8, 16.03], [3.79, 1.88, 16.01], [0.01, 0.08, 18.16], [1.95, 1.87, 18.55], [1.89, 7.56, 7.17], [3.78, 5.68, 7.19], [3.78, 7.56, 9.51], [1.9, 5.67, 9.35], [3.78, 5.67, 11.61], [1.89, 7.56, 11.61], [1.91, 5.67, 13.79], [3.79, 7.57, 13.82], [1.91, 7.55, 16.03], [3.78, 5.68, 16.01], [0.08, 3.8, 18.06], [1.96, 5.7, 18.55], [1.89, 0.0, 7.17], [3.78, 9.45, 7.19], [3.78, 11.33, 9.51], [1.9, 9.45, 9.35], [3.78, 9.45, 11.61], [1.89, 0.0, 11.61], [1.89, 9.45, 13.82], [3.79, -0.0, 13.83], [1.91, 0.01, 16.05], [3.78, 9.45, 16.02], [0.01, 7.5, 18.11], [1.78, 9.46, 18.53], [5.66, 3.78, 7.17], [0.0, 1.9, 7.19], [0.0, 3.78, 9.51], [5.67, 1.89, 9.35], [0.0, 1.89, 11.61], [5.67, 3.78, 11.61], [5.68, 1.89, 13.8], [0.01, 3.78, 13.83], [5.69, 3.8, 16.03], [0.03, 1.91, 16.03], [3.78, 11.25, 18.14], [5.65, 1.91, 18.33], [5.66, 7.56, 7.17], [0.0, 5.68, 7.19], [0.0, 7.56, 9.51], [5.67, 5.67, 9.35], [0.0, 5.67, 11.61], [5.67, 7.56, 11.61], [5.68, 5.67, 13.79], [0.01, 7.56, 13.83], [5.68, 7.55, 16.02], [0.04, 5.67, 16.02], [3.78, 3.77, 18.1], [5.63, 5.66, 18.34], [5.66, 0.0, 7.17], [0.0, 9.45, 7.19], [0.0, 11.33, 9.51], [5.67, 9.45, 9.35], [0.0, 9.45, 11.61], [5.67, 0.0, 11.61], [5.68, 9.45, 13.8], [0.01, 11.35, 13.84], [5.68, 11.35, 16.03], [0.03, 9.45, 16.0], [3.77, 7.66, 18.12], [5.82, 9.46, 18.29], [4.35, 0.92, 36.21], [6.68, 3.76, 36.21], [4.76, 4.55, 34.93], [6.26, 1.72, 34.93], [2.43, 3.86, 34.95], [1.03, 1.02, 34.94], [3.39, 1.73, 34.03], [0.08, 4.56, 34.02], [5.48, 0.28, 32.56], [5.54, 3.11, 32.56], [2.91, 4.49, 32.61], [0.54, 1.65, 32.61], [0.09, 4.62, 31.17], [3.39, 1.77, 31.18], [1.05, 1.07, 30.3], [2.38, 3.86, 30.31], [6.26, 1.77, 30.16], [4.72, 4.57, 30.17], [6.81, 3.87, 29.01], [4.2, 1.02, 29.01], [4.2, 3.85, 27.61], [6.81, 1.03, 27.61], [4.72, 1.73, 26.45], [6.26, 4.6, 26.46], [2.38, 1.03, 26.31], [1.06, 3.9, 26.32], [3.39, 4.6, 25.44], [0.09, 1.78, 25.45], [5.47, 3.16, 24.01], [5.55, 0.33, 24.02], [2.93, 1.66, 24.01], [0.53, 4.49, 23.99], [0.1, 1.79, 22.6], [3.33, 4.62, 22.62], [1.04, 3.88, 21.59], [2.4, 1.05, 21.69], [6.27, 4.62, 21.61], [4.75, 1.75, 21.59], [6.85, 0.93, 20.47], [4.2, 3.88, 20.51], [4.35, 6.58, 36.21], [6.68, 9.42, 36.21], [4.76, 10.22, 34.93], [6.26, 7.39, 34.93], [2.43, 9.52, 34.95], [1.03, 6.69, 34.94], [3.39, 7.4, 34.03], [0.08, 10.23, 34.02], [5.48, 5.95, 32.56], [5.54, 8.78, 32.56], [2.91, 10.16, 32.61], [0.54, 7.32, 32.61], [0.09, 10.29, 31.17], [3.39, 7.44, 31.18], [1.05, 6.73, 30.3], [2.38, 9.53, 30.31], [6.26, 7.44, 30.16], [4.72, 10.24, 30.17], [6.81, 9.54, 29.01], [4.2, 6.69, 29.01], [4.2, 9.52, 27.61], [6.81, 6.7, 27.61], [4.72, 7.4, 26.45], [6.26, 10.27, 26.46], [2.38, 6.7, 26.31], [1.06, 9.57, 26.32], [3.39, 10.27, 25.44], [0.09, 7.45, 25.45], [5.47, 8.83, 24.03], [5.54, 6.0, 24.02], [2.92, 7.32, 24.01], [0.54, 10.17, 24.03], [0.1, 7.44, 22.62], [3.38, 10.27, 22.58], [1.08, 9.54, 21.71], [2.39, 6.71, 21.67], [6.28, 10.24, 21.65], [4.72, 7.45, 21.62], [6.79, 6.78, 20.45], [4.21, 9.57, 20.31]], "largest_force_eV_per_A": 0.024}, "run_times": ["structure search with the learned potential PET-MAD and D3 (152 atoms): 227 s on 16 vCPUs (Intel Xeon).", "r²SCAN+rVV10 relaxation of a slab in our DFT code, 5 runs (72 to 152 atoms): 110 to 663 s each on 16 vCPUs (Intel Xeon).", "r²SCAN+rVV10 single point of a slab in our DFT code, 2 runs (152 atoms): 225 to 234 s each on 60 vCPUs (Intel Xeon).", "r²SCAN+rVV10 single point of a slab in our DFT code, 3 runs (72 to 80 atoms): 93 to 309 s each on 16 vCPUs (Intel Xeon)."]}